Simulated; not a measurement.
{"formula": "Cd4SiS6", "space_group": "Cc", "property": "spin–orbit splittings at the band edges", "method": {"name": "r²SCAN with spin–orbit coupling", "program": "dft", "known_error": "In our tests on 11 semiconductors with no atom heavier than tellurium, r²SCAN's split-off energies were typically 5% under the measured ones (in Carrier and Wei, arXiv:cond-mat/0403409), while its gaps are usually too narrow, and its spin splittings have had only one test against measurement (Sakano et al., arXiv:1205.3005)."}, "notes": ["The bands, and so the gap, were made self-consistent with spin–orbit coupling, with no atom moved.", "The remaining notes are on the crystal's structure and ground state.", "The gap in r²SCAN is typically 20 to 30% too narrow, by our tests."], "values": {"r²SCAN_gap_without_the_coupling_eV": 1.97, "r²SCAN_gap_with_the_coupling_eV": 1.97, "valence_top_at": "Γ", "conduction_bottom_at": "Γ", "valence_spin_splitting_meV": 0, "valence_spin_splitting_coefficient_α_eV_Å": "under 0.05", "conduction_spin_splitting_meV": 0, "conduction_spin_splitting_coefficient_α_eV_Å": "under 0.05"}, "measured": ["Measured: band gap 2.75 eV (monoclinic)."], "structure": {"cell": {"a": 12.432, "b": 7.097, "c": 12.457, "beta": 110.54}, "sites": [["Cd", "4a", 0, 0.0774, 0], ["Cd", "4a", 0.1319, 0.3023, 0.3446], ["Cd", "4a", 0.3167, 0.3879, 0.6926], ["Cd", "4a", 0.3441, 0.1056, 0.0043], ["Si", "4a", 0.0674, 0.23, 0.7549], ["S", "4a", 0.1116, 0.4719, 0.6768], ["S", "4a", 0.1373, 0.0131, 0.2068], ["S", "4a", 0.1405, 0.2703, 0.9354], ["S", "4a", 0.3222, 0.2485, 0.507], ["S", "4a", 0.3863, 0.2617, 0.2031], ["S", "4a", 0.4485, 0.2707, 0.8862]], "relaxed_in": "r²SCAN", "starting_structure": "a measured one from the Crystallography Open Database"}, "ground_state": {"method": "r²SCAN", "program": "dft", "energy_above_hull_meV_per_atom": 0, "magnetic_order": "none"}, "notes_on_the_results": {"notes": ["Without the coupling, neither edge is a threefold level that lies clear of the other bands, so no split-off energy is given.", "Spins at the valence edge: the band's two branches lie within 1 meV of each other. Near Γ they have no splitting that is linear in k, or one with a coefficient under 0.05 eV Å. The fit gives about 0.018, which is too small to be resolved here.", "Spins at the conduction edge: the band's two branches lie within 1 meV of each other. Near Γ they have no splitting that is linear in k, or one with a coefficient under 0.05 eV Å."]}, "run_times": {"this_property": ["r²SCAN+SOC single point with band energies (22 atoms, 24 k-points, with a search for the band edges over many further k-points): 3.3 min on 16 vCPUs (AMD EPYC)."]}}